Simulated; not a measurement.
{"material": "amorphous Al₃₈Si₃₁B₁₆Mg₁₅ oxynitride with 30% N", "nominal_atomic_percent": {"Al": 16.01, "B": 6.74, "Mg": 6.32, "N": 17.36, "O": 40.51, "Si": 13.06}, "how_its_cells_were_made": "The learned potential PET-MAD-S 1.6 cooled 6 melts of about 100 atoms (starting temperature 4000 to 4300 K) at 110 to 120 K/ps, with its pressure corrected to DFT's, to 45% of their starting temperature, and then to 300 K in a few ps. VASP, in r²SCAN+rVV10 without spin, then relaxed each glass's atoms and volume at 0 K. Springs kept the hot anions from pairing. So fast a quench leaves more disorder than a real glass has, and the composition may really crystallise or unmix.", "cell": "Number 2 of 6. One cell's values scatter about the glass's.", "atoms_in_the_cell": {"Al": 15, "B": 6, "Mg": 7, "N": 17, "O": 39, "Si": 13}, "structure": {"method": "A learned potential's quench, last relaxed in r²SCAN+rVV10 by our DFT code.", "cubic_cell_side_angstrom": 10.546, "positions_angstrom": {"Al": [[9.21, 0.82, 8.96], [3.32, 7.54, 4.45], [8.09, 2.36, 3.03], [8.84, 8.89, 6.86], [7.36, 3.69, 10.52], [4.19, 10.53, 0.64], [3.25, 0.14, 3.03], [6.04, 6.22, 3.05], [7.19, 8.59, 1.36], [2.39, 2.14, 0.6], [8.38, 7.85, 3.67], [4.42, 1.38, 5.44], [5.17, 2.33, 2.57], [1.22, 0.1, 4.73], [7.86, 2.92, 8.04]], "B": [[4.04, 7.41, 7.2], [3.18, 8.49, 9.48], [10.09, 8.09, 0.96], [0.81, 9.65, 10.13], [5.43, 6.06, 5.75], [1.16, 10.28, 1.78]], "Mg": [[6.94, 5.89, 7.7], [5.06, 2.29, 8.92], [3.96, 7.29, 1.39], [0.51, 6.81, 9.43], [1.74, 5.67, 1.89], [9.29, 10.5, 2.23], [9.33, 5.91, 1.91]], "N": [[8.96, 8.13, 1.95], [7.93, 3.41, 4.49], [6.83, 2.42, 1.6], [5.15, 2.71, 4.41], [0.36, 9.47, 0.93], [3.77, 2.94, 1.47], [4.97, 0.32, 2.37], [5.63, 0.06, 5.1], [6.46, 5.03, 5.68], [0.33, 0.07, 9.19], [6.99, 9.03, 3.73], [5.12, 6.53, 7.03], [7.87, 6.09, 3.51], [2.42, 0.39, 1.41], [7.82, 1.9, 9.68], [0.12, 8.7, 7.07], [1.73, 8.68, 9.39]], "O": [[0.85, 2.92, 0.38], [7.67, 4.44, 8.83], [9.42, 2.13, 7.63], [5.48, 0.77, 10.24], [5.51, 4.92, 2.02], [9.55, 7.98, 10.02], [9.37, 8.13, 5.09], [7.65, 10.35, 1.01], [8.9, 4.28, 0.75], [9.57, 2.1, 2.08], [3.09, 1.61, 9.51], [0.78, 6.39, 5.5], [8.39, 9.84, 8.58], [0.3, 5.58, 8.01], [2.85, 0.84, 4.59], [0.23, 1.12, 5.67], [0.23, 4.54, 2.39], [0.66, 0.04, 3.04], [3.9, 7.96, 8.5], [1.42, 8.87, 4.72], [5.8, 7.62, 1.97], [3.16, 7.73, 6.21], [3.84, 8.87, 0.12], [6.94, 8.11, 10.22], [5.5, 3.9, 10.15], [0.24, 3.81, 5.94], [2.34, 10.46, 7.37], [3.37, 5.55, 0.57], [8.05, 7.57, 7.82], [4.97, 6.57, 4.5], [0.37, 6.87, 0.96], [1.46, 2.41, 7.64], [2.78, 6.84, 2.95], [8.95, 5.53, 6.09], [3.91, 9.05, 3.64], [8.16, 10.26, 6.13], [4.04, 1.8, 7.16], [8.16, 0.76, 3.74], [6.59, 2.62, 6.88]], "Si": [[1.13, 9.59, 8.03], [8.16, 8.37, 9.25], [2.66, 1.41, 7.95], [7.98, 5.07, 4.84], [0.19, 2.37, 6.64], [5.43, 9.72, 3.64], [4.47, 4.37, 0.87], [10.22, 3.42, 1.37], [6.93, 1.15, 0.43], [10.54, 5.33, 6.49], [7.31, 10.42, 4.82], [0.42, 7.97, 5.58], [6.41, 3.31, 5.35]]}}, "density": {"method": "The volume that VASP's r²SCAN+rVV10 gave after the learned potential's quench.", "known_error": "It was 4% from the measured density (root mean square) in 45 oxide glasses and dense films.", "g_per_cm3": 2.64}, "thermal_conductivity": {"method": "Calculated by the harmonic theory of Allen and Feldman, in r²SCAN+rVV10 without spin, by our plane-wave PAW DFT code. That relaxed the cell's atoms again at its volume, to 0.003 eV/Å, and found its force constants by perturbation theory, at 500 eV and Γ. They were interpolated to 4×4×4 wavevectors, with the long-ranged forces of the Born charges. A mode's diffusivity sums its couplings to the others by the heat flux, and we gave that sum's delta function a Gaussian's standard deviation of 1.6 meV, which is four spacings of the lower half of the modes. The modes have Bose–Einstein statistics, and the structure is frozen at every temperature. Anharmonicity, the long free paths of sound waves, any electrons' heat and a film's interfaces are left out.", "known_error": "It usually reads low, and it failed its check on films. For about 55 bulk oxide glasses at room temperature, it gave a median 0.8 of the measured value, and 0.65 to 1.1 for eight in ten. About a quarter of those were measured as diffusivities, which we multiplied by our own heat capacities. For 19 oxide and nitride films the median was 0.8 too, but that range was 0.5 to 1.6, and it predicted the changes between one laboratory's films no better than assuming none. In–Zn and In–Ga–Zn oxides read 0.45 to 0.75, and no oxide of Hf or Zr could be checked. Other temperatures are nearly unchecked, and the cold values can be much lower still, as Si₃N₄'s was at 100 K.", "at_300_k_w_per_m_k": 1.07, "along_x_y_and_z_at_300_k_w_per_m_k": [1.07, 1.0, 1.16], "by_temperature_w_per_m_k": {"100 K": 0.445, "150 K": 0.682, "200 K": 0.856, "250 K": 0.982, "300 K": 1.07, "400 K": 1.2, "500 K": 1.27, "600 K": 1.32}}, "dielectric_response": {"method": "Perturbation theory in r²SCAN+rVV10 by our DFT code, on a shifted 2×2×2 mesh, with the ions' part from the harmonic modes at Γ. One soft mode can dominate that part in a cell.", "known_error": "These weren't themselves checked against measurements. In 356 oxide cells both constants were a median 2% above those of a method in VASP, whose static constant erred by about 25% against measured oxides. That one was 1.6 to 1.8 times too high for five of nine films with much La or Zr, and only 0.4 to 0.6 of the four highest measured constants, those of Nb₂O₅, SrTa₂O₆, LaLuO₃ and a bismuth borate.", "electronic_dielectric_constant": 2.85, "static_dielectric_constant": 7.37, "mean_born_charges_e": {"Al": 2.68, "B": 2.13, "Mg": 2.05, "N": -2.12, "O": -1.8, "Si": 3.01}}, "run_times": ["r²SCAN+rVV10 relaxation, perturbation theory with a field and Allen–Feldman sums in our DFT code (97 atoms): 341 s on 16 vCPUs (AMD EPYC)."]}